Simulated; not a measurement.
{"property": "adsorption energy", "adsorbate": "Hacac", "adsorbate_name": "acetylacetone (enol)", "adsorbate_formula": "C5H8O2", "surface": "bare W(110)", "series": ["Adsorption of the β-diketones on bare W(110), changing the end groups", "Adsorption of Hacac on the close-packed faces of bare metals, changing the metal", "Adsorption of Hacac on the metals, nitrides and oxides that meet in selective deposition, changing the surface"], "definition": "The energy of the slab with one adsorbate, less those of the relaxed clean slab and the free adsorbate, so that a negative one means binding. It has no zero-point, thermal or spin–orbit term.", "method": "Plane-wave PAW DFT, with a dipole correction and Gaussian smearing of 0.2 eV, extrapolated to none. r²SCAN+rVV10 relaxed the slabs at a cutoff of 570 eV with a Γ-centred 3×3 mesh. rev-vdW-DF2 and vdW-DF2 each relaxed the lowest structure and its references again, with no search of its own (so a looser form may be lower in it) and with the slab scaled to its own lattice, at 510 eV (570 for vdW-DF2). The free adsorbate is in a box, at Γ with 0.01 eV of smearing, relaxed from a conformer that the learned potential OrbMol chose. The DFT code's cutoffs are the middle of a smooth edge, and its single points have its search for lower electronic states. The slab's runs have no spin.", "slab": "The slab was cut from the bulk crystal, with 4 atomic layers. The lowest 2 are held at the bulk's places. Its cell has 64 W, and one adsorbate on one side, which is 0.88 per nm².", "search": "The learned potential PET-MAD with D3 and another learned potential proposed poses from 240 starts and 72 further moves. DFT took a few steps in 10 trials, and went on to relax 3. The search was for the whole molecule, and didn't look for its reactions, whose products may lie much lower. Starts were put in contact, so a barrier may lie between the gas and a structure here.", "known_errors": "Against 16 measured energies of NH₃ and small organic molecules on Cu, Ag, Au and Pt, r²SCAN+rVV10 failed our check. It missed them by 0.22 eV on average (31% of their mean), always binding too strongly, and changes between like cases by 0.22 eV (42%). The other methods' errors in the energies were 11% in rev-vdW-DF2, 34% in vdW-DF2 and 55% in RPBE (4 cases). Against the RPA on its own structures, on Cu, Ru, Mo and TiN, r²SCAN+rVV10 bound molecules more strongly by 0.42 eV on average (44%, in 38 cases), and atoms and radicals by 0.45 eV (12%, in 17). rev-vdW-DF2 did so by 21% and 13%. In 70 random cases, two searches that were at least as thorough as this one differed by over 0.05 eV in five (by up to 1.2 eV, or about 50%), and in a sixth only one of them found a minimum with the molecule whole. So a lower structure is missed in a few per cent or more. In 25 cases, 1.3 to 2 times the area moved the energy by 0.02 eV on average (1%), and 0.19 at most. On ten metallic faces two more held layers moved CO's and O's energies by 0.06 eV on average (2%), and by 0.13 at most.", "adsorption_energy_eV": {"r²SCAN+rVV10": -3.12, "rev-vdW-DF2": -2.65, "vdW-DF2": -1.48}, "agreement": "The 3 functionals agree on the sign. They span 1.64 eV, or 53% of r²SCAN+rVV10's value.", "log10_of_the_desorption_rate_per_s": {"about": "Only an estimate, which takes the binding energy for the barrier. Its prefactor of 1e16 per second is assumed, and could be off by two or three powers of ten. Each 0.1 eV of error in the energy is about another, and r²SCAN+rVV10 mostly binds too strongly, so the true rate is probably higher, and may lie outside the range. A reaction may come first.", "150 °C": {"r²SCAN+rVV10": -21, "range_over_the_functionals": [-21, -2]}, "300 °C": {"r²SCAN+rVV10": -11, "range_over_the_functionals": [-11, 3]}}, "in_r²SCAN+rVV10": {"geometry": {"about": "A bond here is a distance within 0.4 Å of the sum of two covalent radii, or 0.3 Å with H.", "binding": "2 of its O are each bonded to 1 W of the surface; 4 of its C are each bonded to 1 W of the surface; 1 of its C is bonded to 2 W of the surface; 2 of its H are each bonded to 1 W of the surface.", "bonds_to_the_surface": {"adsorbate O (which had bonds to 1 C) to surface W": {"ang": [2.01], "bond_index_ICOBI": [0.56]}, "adsorbate C (which had bonds to 2 C and 1 H) to surface W": {"ang": [2.2], "bond_index_ICOBI": [0.45]}, "adsorbate O (which had bonds to 1 C and 1 H) to surface W": {"ang": [2.19], "bond_index_ICOBI": [0.32]}, "adsorbate C (which had bonds to 2 C and 1 O) to surface W": {"ang": [2.38, 2.42, 2.53], "bond_index_ICOBI": [0.32, 0.25, 0.19]}, "adsorbate H (which had bonds to 1 C) to surface W": {"ang": [2.04, 2.1], "bond_index_ICOBI": [0.1, 0.07]}, "adsorbate C (which had bonds to 1 C and 3 H) to surface W": {"ang": [2.54, 2.71], "bond_index_ICOBI": [0.13, 0.09]}}, "height_of_its_lowest_C_over_the_outermost_W_ang": 1.96, "its_most_changed_bonds_free_and_adsorbed_ang": {"C–O": [[1.312, 1.463], [1.254, 1.391]], "C–C": [[1.376, 1.467], [1.486, 1.504], [1.426, 1.441], [1.501, 1.502]], "C–H": [[1.092, 1.151], [1.09, 1.135], [1.08, 1.083], [1.093, 1.095]]}, "largest_move_in_the_slab_but_for_H_ang": {"W": 0.14}, "shortest_distance_to_its_periodic_images_ang": 4.29}, "parts_of_the_energy_eV": {"straining_the_slab": 0.31, "straining_the_adsorbate": 3.06, "between_its_periodic_images_without_the_slab": -0.01, "joining_the_two_in_those_shapes": -6.48}, "rVV10's_term_within_the_whole_eV": -0.8, "bader_charges_e": {"net_on_the_adsorbate's_atoms": -1.36, "at_its_closest_bonds_before_and_after": {"adsorbate O (which had bonds to 1 C)": [-1.2, -1.15], "adsorbate C (which had bonds to 2 C and 1 H)": [-0.05, -0.22], "adsorbate O (which had bonds to 1 C and 1 H)": [-1.2, -1.15], "adsorbate C (which had bonds to 2 C and 1 O)": [0.68, 0.11]}}, "dipole_of_the_free_adsorbate_debye": 3.12, "work_function_clean_and_covered_eV": [4.99, 3.91], "d_band_centre_of_the_clean_site_from_the_fermi_level_eV": {"W": 0.0}, "structure": {"about": "In Å, from the slab's nearest atom, with z along the outward normal.", "cell_ang": [[10.951, 0.0, 0.0], [-3.65, 10.325, 0.0], [0.0, 0.0, 28.0]], "adsorbate": ["C -1.70 -2.00 2.56", "C -1.59 -0.63 1.95", "O -0.32 -0.08 1.99", "C -2.71 0.26 2.15", "C -2.60 1.69 1.84", "C -3.66 2.56 2.48", "O -1.28 2.27 2.07", "H -0.98 -2.07 3.38", "H -1.36 -2.88 1.92", "H -2.70 -2.22 2.92", "H -3.53 -0.07 2.77", "H -4.29 3.22 1.78", "H -4.40 1.97 3.01", "H -3.18 3.29 3.13", "H -0.69 1.50 2.29"], "nearest_atoms_of_the_slab": ["W 0.00 0.00 0.00", "W -3.70 2.61 -0.06", "W -1.87 -2.55 -0.09", "W -0.93 2.64 -0.06", "W -2.84 0.00 -0.03", "W -4.60 5.20 -0.17", "W -6.45 2.60 -0.15", "W 0.90 -2.57 -0.17", "W -5.55 0.02 -0.15", "W -4.63 -2.55 -0.15", "W 1.79 2.62 -0.15", "W -1.86 5.21 -0.16", "W 2.70 0.04 -0.14", "W -3.69 -5.13 -0.13"]}}, "as_the_other_functionals_relaxed_it": {"rev-vdW-DF2": {"lattice_longer_by_percent": 0.3, "bond_from_its_O_to_W_ang": 2.03}, "vdW-DF2": {"lattice_longer_by_percent": 2.7, "binding": "2 of its O are each bonded to 1 W of the surface; 3 of its C are each bonded to 1 W of the surface.", "bond_from_its_O_to_W_ang": 2.08}}, "orbital_levels_from_the_vacuum_eV": {"about": "An empty level within 1.2 eV of the vacuum is left out.", "r²SCAN+rVV10": {"free_adsorbate": {"highest_filled": -6.14, "lowest_empty": -2.11}}}, "runs_below": "They are those on the slab with its adsorbate, and any that ran out of memory. The references' had like inputs, and are left out with their warnings. The first steps were stopped after six on purpose, which the DFT code can call a failure.", "run_times": ["relaxations with a learned potential, and not DFT, 2 runs (79 atoms): 2 to 33 s each on one shared H100.", "anneals by molecular dynamics, and relaxations with a learned potential, and not DFT (79 atoms): 31 s on one shared H100.", "search for poses with the learned potential PET-MAD-S 1.6.0 and D3 (79 atoms): 860 s on 16 vCPUs (AMD EPYC).", "r²SCAN+rVV10 first steps from several poses in the DFT code, 3 runs (79 atoms): 653 to 2,317 s each on 8 vCPUs (AMD EPYC, Intel Xeon).", "r²SCAN+rVV10 relaxation, 3 runs (79 atoms): 137 to 904 s each on 8 vCPUs (AMD EPYC).", "run in the DFT code that needed more memory, 2 runs: 329 to 459 s each on 8 vCPUs (AMD EPYC).", "r²SCAN+rVV10 single point (79 atoms): 408 s on 16 vCPUs (AMD EPYC).", "rev-vdW-DF2 relaxation (79 atoms): 329 s on 8 vCPUs (AMD EPYC).", "rev-vdW-DF2 single point (79 atoms): 87 s on 8 vCPUs (AMD EPYC).", "vdW-DF2 relaxation (79 atoms): 655 s on 8 vCPUs (AMD EPYC).", "vdW-DF2 single point (79 atoms): 57 s on 16 vCPUs (AMD EPYC)."]}